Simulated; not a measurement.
{"formula": "Zr4TaZn3", "space_group": "P4/mmm", "property": "relaxed structure and formation energy", "method": {"name": "r²SCAN", "program": "dft", "known_error": "On alloys and other crystals with few anions or none in our tests, it missed measured formation enthalpies by 0.05 eV per atom and volumes by 1.5% on average. Its competing phases and elements may have used any of our builds. Put on one zero, their energies agreed within 0.13 meV per atom in nine of ten, but about one magnetic run in fifty ended in another state."}, "notes": ["A learned potential took the relaxation's first steps, and DFT finished it. No distortion of lower symmetry was looked for, except any that an order of spins or orbitals brings, so the crystal may be unstable against one.", "The values with spin–orbit coupling rest on a further run, with no atom moved and the spins started along c. All the others leave it out.", "The hull is built from a list of measured and predicted phases of these elements, in the same method. Most of those were relaxed by a learned potential and then loosely by DFT, which in a few left the potential's cell as it was.", "In our tests the cohesive energies of 22 transition metals missed by 0.4 eV per atom on average, and a compound carries its elements' errors in proportion.", "The states at the Fermi level are averaged over about 0.1 eV.", "A label such as Zr1 counts that element's sites, in the structure's order.", "The formation energy is relative to ω-Zr (lower in r²SCAN than its usual form), bcc Ta and hcp Zn.", "Our list of phases has no other structure of this formula, so none was compared.", "The magnetic orders were compared without spin–orbit coupling, which is strong on Ta, and can change which is lowest."], "caution": "Some of these results are doubtful; see the notes after them.", "structure": {"cell": {"a": 3.336, "c": 13.679}, "sites": [["Zr", "2g", 0, 0, 0.1324], ["Zr", "2g", 0, 0, 0.378], ["Ta", "1c", 0.5, 0.5, 0], ["Zn", "1d", 0.5, 0.5, 0.5], ["Zn", "2h", 0.5, 0.5, 0.2568]], "relaxed_in": "r²SCAN", "before_relaxation": {"source": "a calculated one from the Alexandria database", "space_group": "P4/mmm", "cell": {"a": 3.369, "c": 13.574}, "sites": [["Zr", "2g", 0, 0, 0.1296], ["Zr", "2g", 0, 0, 0.3768], ["Ta", "1c", 0.5, 0.5, 0], ["Zn", "1d", 0.5, 0.5, 0.5], ["Zn", "2h", 0.5, 0.5, 0.2547]]}}, "values": {"formation_energy_eV_per_atom": -0.192, "energy_above_hull_meV_per_atom": 51, "cohesive_energy_eV_per_atom": 4.58, "band_gap_eV": 0.0, "states_at_fermi_level_per_eV_per_atom": 0.68, "unenhanced_sommerfeld_coefficient_mJ_per_K2_per_mol_of_atoms": 1.61, "density_g_per_cm3": 8.09, "volume_Å3_per_atom": 19.03, "magnetic_order": "antiferromagnetic", "kind_of_order_is_decided_in_this_method": true, "net_moment_μB_per_formula_unit": 0.0, "formation_energy_with_spin_orbit_eV_per_atom": -0.193, "band_gap_with_spin_orbit_eV": 0.0, "states_at_fermi_level_with_spin_orbit_per_eV_per_atom": 0.68, "dimensions_of_bonding": 3, "is_polar": false, "nearest_neighbours_Å": {"Zr–Zn": 2.88, "Zr–Ta": 2.97}, "neighbours": {"Zr1": "4 Zn at 2.91 Å, 4 Ta at 2.97 Å and 6 Zr (4 at 3.34, 1 at 3.36 and 1 at 3.62 Å)", "Zr2": "8 Zn (4 at 2.88 and 4 at 2.89 Å) and 6 Zr (5 at 3.34 and 1 at 3.36 Å)", "Ta": "8 Zr at 2.97 Å and 4 Ta at 3.34 Å", "Zn1": "8 Zr at 2.89 Å and 6 Zn (2 at 3.33 and 4 at 3.34 Å)", "Zn2": "8 Zr (4 at 2.88 and 4 at 2.91 Å) and 5 Zn (1 at 3.33 and 4 at 3.34 Å)"}, "shortest_distances_of_other_pairs_Å": {"Ta–Zn": 3.51}, "lowest_mixture_of_other_formulas": [{"formula": "ZrZn", "space_group": "Pm-3m", "share_of_atoms": 0.75, "formation_energy_eV_per_atom": -0.322, "structure_is_from": "the Materials Project"}, {"formula": "Ta", "space_group": "P-42_1m", "share_of_atoms": 0.125, "formation_energy_eV_per_atom": -0.01, "lies_below_the_elements_reference": true, "structure_is_from": "the Materials Project"}, {"formula": "Zr", "share_of_atoms": 0.125}], "energy_above_that_mixture_meV_per_atom": 51}, "notes_on_the_results": {"notes": ["In a separate calculation of its elastic constants at 0 K, a strain lowered the structure's energy, so it came out mechanically unstable. These values are for it undistorted.", "Only some starts reach its moments, and DFT often gives such a metal moments that the real one lacks, so this one's may not be real."]}, "run_times": {"relaxation_and_ground_state": ["The learned potential PET-MAD, first guess at the structure, which DFT may not use (8 atoms): 15 s on 4 vCPUs (AMD EPYC).", "r²SCAN single point, 12 runs: from 8 s (8 atoms, 324 k-points, light settings) to 26 s (16 atoms, 128 k-points, spin-polarised, light settings) on 4 vCPUs (AMD EPYC), summing to 3.2 min.", "r²SCAN single point, 5 runs (spin-polarised): from 13 s (16 atoms, 128 k-points, light settings) to 87 s (32 atoms, 256 k-points) on 16 vCPUs (AMD EPYC), summing to 2.8 min.", "r²SCAN relaxation, 2 runs (8 atoms, 256 k-points, 6 steps): 19 to 24 s each on 4 vCPUs (AMD EPYC).", "r²SCAN relaxation, 2 runs (spin-polarised, 5 steps): 25 s (16 atoms, 128 k-points) and 64 s (32 atoms, 81 k-points) on 16 vCPUs (AMD EPYC).", "r²SCAN single point with band energies (16 atoms, 512 k-points, bands at 102 k-points, spin-polarised): 45 s on 16 vCPUs (AMD EPYC).", "r²SCAN single point with density of states (16 atoms, 72 k-points, 576-point k-mesh for the density of states, spin-polarised): 22 s on 16 vCPUs (AMD EPYC).", "r²SCAN+SOC single point with density of states (16 atoms, 72 k-points, 576-point k-mesh for the density of states): 54 s on 16 vCPUs (AMD EPYC).", "Together these used 2.0 vCPU-hours."]}}